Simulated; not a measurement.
{"formula": "K3P6N11", "space_group": "P4_132", "property": "point defect", "of": {"defect": "Ag on K's site", "site": ["K", "4a", 0.375, 0.375, 0.375]}, "method": {"name": "r²SCAN supercell at one k-point, searched from several starting structures in PBEsol, corrected for its size, and set against HSE06's band edges", "program": "VASP 6.6.1, with our DFT code for the band edges and the permittivity, and pydefect 0.10.1 for the correction", "known_error": "This sort of defect wasn't checked systematically, but donors' levels deeper than 0.1 eV were 0.4 eV from measured ones on average, and anion vacancies' 0.6 eV, and localised holes were up to 0.8 eV too deep; formation energies were 0.5 eV off for Schottky and Frenkel pairs, nearly all in halides, and a like calculation of neutral oxygen vacancies was 0.8 eV off."}, "notes": ["Where Ag has a partly filled d or f shell, its levels are less sure, since r²SCAN misplaces such a shell.", "An electron that might trap itself beside it wasn't sought. Only the nearest neighbours are listed, so longer bonds may be left out. HSE06 often makes so wide a gap too narrow, by a few tenths of an eV or, in the widest, by over 2 eV, so levels may lie further from one edge or both than is given, and one just inside the true gap may be missed. The edges' error also passes into the formation energies of charged states, and of those with a shallow or localised carrier.", "The remaining notes are on the crystal's structure and ground state.", "The gap in r²SCAN is typically 20 to 30% too narrow, by our tests."], "caution": "Some of these results are doubtful; see the notes after them.", "structure": {"cell": {"a": 10.409}, "sites": [["K", "4a", 0.375, 0.375, 0.375], ["K", "8c", 0.7506, 0.7506, 0.7506], ["P", "24e", 0.0334, 0.8221, 0.5516], ["N", "8c", 0.2037, 0.2037, 0.2037], ["N", "12d", 0.125, 0.1976, 0.4476], ["N", "24e", 0.0139, 0.3556, 0.2791]], "relaxed_in": "r²SCAN", "starting_structure": "a calculated one from the Materials Project"}, "values": {"host_band_gap_eV": 5.39, "stable_charges": [1, 0, -1, -2], "transition_levels": [{"charges": "+1/0", "above_valence_band_eV": 0.49, "below_conduction_band_eV": 4.9, "kind": "hole localised at the defect"}, {"charges": "0/-1", "above_valence_band_eV": 3.71, "below_conduction_band_eV": 1.68}, {"charges": "-1/-2", "above_valence_band_eV": 4.57, "below_conduction_band_eV": 0.82}], "formation_energy_with_fermi_level_at_valence_band_top_eV": {"+1": 2.03, "0": 2.53, "-1": 6.24, "-2": 10.81}, "formation_energy_with_fermi_level_in_mid_gap_eV": 2.53, "growth_for_these_energies": {"chemical_potentials_from_elements_at_0_K_eV": {"Ag": 0.0, "K": -0.93}, "in_equilibrium_with": ["elemental Ag", "solid K₃P₇ (structure by analogy)", "solid K₂P₃ from the Materials Project"]}, "unpaired_electrons": {"+1": 1, "0": 0, "-1": 1, "-2": 0}, "capture_of_a_carrier": {"charge_before": -1, "captures": "hole", "zero_phonon_line_eV": 3.71, "relaxation_energy_eV": 1.3, "mean_phonon_energy_meV": null, "huang_rhys_factor": null, "classical_barrier_to_nonradiative_capture_eV": null, "emission_peak_if_radiative_eV": 2.42, "emission_width_at_300_K_eV": 0.66}}, "ground_state": {"method": "r²SCAN", "program": "our DFT code", "energy_above_hull_meV_per_atom": 0, "magnetic_order": "none"}, "notes_on_the_results": {"notes": ["Charges from +2 to −2 were calculated, in a supercell of 80 atoms whose images lie 10.4 Å apart. There, at one mean-value k-point, away from Γ, VASP relaxed 18 defect structures with PBEsol, and then, with r²SCAN, the best at each charge that the defect held. A relaxation stops, often at its first step in the second functional, once it is predicted to gain under 4 meV more in the first or 8 meV in the second, and that gain is counted. One that runs out of steps may have up to 50 meV left. The size correction (after Kumagai and Oba) uses a static permittivity of 8.5. Of two sites it is on the one that is lowest at a charge of 0, by 0.06 eV in PBEsol. Its other charges were started only there, and on another site its levels may differ.", "Aligned by the mean electrostatic potential, HSE06's valence-band top lies 0.64 eV below r²SCAN's, and its conduction-band bottom 0.17 eV above r²SCAN's, whose gap is 4.58 eV with the supercell's settings. Unless it is said below, a deep level stays put while those edges move, so its depth changes by that edge's shift.", "At the level (+1/0) the hole is localised on a single N (one with 3 K and 2 P neighbours). Its energy is taken from the orbital that it empties, in the distorted cell with that orbital filled, since r²SCAN would spread it out, and moves with the valence-band top from r²SCAN to HSE06.", "At a charge of 0, it has 2 N at 2.23 Å and 2 P at 3.20 Å, where K had 8 N at 3.09 to 3.28 Å and 6 P at 3.64 Å (of which 4 P are now 4.42 to 4.58 Å away and 6 N are now 3.65 to 4.69 Å away), and lies 1.9 Å off the site. At a charge of −1, with one unpaired electron and 71% of the atoms' spin on one Ag, it has 8 N at 3.15 to 3.39 Å and 6 P at 3.62 to 3.69 Å, where K had 8 N at 3.09 to 3.28 Å and 6 P at 3.64 Å. At a charge of −2, it has 10 N at 3.21 to 3.91 Å and 6 P at 3.66 to 3.72 Å, where K had 10 N at 3.09 to 3.89 Å and 6 P at 3.64 Å. At a charge of +1 the defect has the localised hole. 59% of its orbital is on one N, with 21% in all on two more N nearby. The first N's 2 bonds to P, of 1.62 Å, lengthen by 0.05 Å, and its 3 bonds to K, of 3.24 to 3.38 Å, lengthen by between 0.11 and 0.14 Å.", "By these energies the crystal can't form from N₂ at 1000 K and 1 bar (−1.03 eV for N), so the growth that needs the least of that gas is taken, whether or not it is the best.", "At a charge of −1 the defect can capture a hole from the valence-band top, which frees 3.71 eV. The atoms then rearrange, by 19.0 amu^½ Å in mass-weighted distance, and give 1.30 eV to phonons, so the emission peaks at 2.42 eV. Of that relaxation, 0.34 eV is the correction for the cell's size, mostly for the ions' polarisation beyond it. The motion and its forces are only those within the cell. An atom moves by 1.5 Å or more, so that distance is too long if a like site lies nearer. By the forces that set off that motion, the phonons' mean energy is 38 meV, and so the Huang–Rhys factor is 35. That makes the band 0.52 eV wide at half its height in the cold, and 0.66 eV at 300 K. The two states' parabolas cross 1.1 eV up, which is the classical barrier to capture without light. Any error in HSE06's gap passes into these energies. One pair of parabolas doesn't describe so long a move, so the phonons' energy, the Huang–Rhys factor and the barrier can't be trusted. The hole is taken from its band's edge, though by this method it first traps itself in this crystal, by 0.32 eV, which would lower the zero-phonon line by as much. In our tests in GaN, this method's emission peaks were 0.15 to 0.9 eV too low.", "By this method a hole also traps itself in the perfect crystal, by 0.32 eV, so no more than the rest of its depth binds it to the defect."]}, "run_times": {"this_property": ["Our DFT code, r²SCAN single point (80 atoms, 3×3×3 k-mesh): 14 s on 16 vCPUs (Intel Xeon).", "Our DFT code, HSE06 single point (80 atoms, 4 k-points): 1.7 min on 32 vCPUs (Intel Xeon).", "Our DFT code, r²SCAN single point with band energies (80 atoms, 3×3×3 k-mesh, bands at 4 k-points): 13 s on 16 vCPUs (AMD EPYC).", "Our DFT code, r²SCAN DFPT Γ-point phonons, permittivity and Born charges with their ground state (80 atoms, 3×3×3 k-mesh, further k-points of its own for the field's response): 4.7 min on 16 vCPUs (AMD EPYC).", "pydefect, finite-size charge corrections, 22 runs: 2 to 6 s each on 4 vCPUs, summing to 53 s.", "Its runs, timed or not, include those on the perfect crystal, and any on an element, but not those behind its hull of competing phases."]}}